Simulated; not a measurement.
{"formula": "Sr2Zn5Sn3", "space_group": "P4mm", "property": "Mössbauer parameters", "of": {"nucleus": "119Sn"}, "method": {"name": "r²SCAN", "program": "dft", "known_error": "In our tests its isomer shifts missed 27 measured ones by 0.12 mm/s on average, and its splittings were typically a quarter off, and too large for tin(II)."}, "notes": ["The parameters are for atoms at rest. Velocities are for the γ ray of 23.87 keV. The splitting has the sign of eQVzz, for the excited level's tabulated quadrupole moment Q of −132 mb (Stone, IAEA, INDC(NDS)-0833, 2021). A site's number counts its element's sites in the structure's order.", "The isomer shift is against CaSnO₃ or SnO₂, from the density at the nucleus by a straight line that is fitted to the measured shifts of 27 sites. How well it ranks similar crystals hasn't been tested.", "Spin–orbit coupling is left out, which can move the gradients at and beside Sn. In our tests it moved some heavy elements' by next to nothing, and Bi's in Bi₂Se₃ by over half."], "values": {"sites": {"Sn1": {"isomer_shift_mm_per_s": 1.86, "quadrupole_splitting_mm_per_s": 0.26, "Vzz_1e21_V_per_m2": -3.14, "asymmetry": 0, "Vzz_axis": "along c (towards a neighbouring Zn)"}, "Sn2": {"isomer_shift_mm_per_s": 1.97, "quadrupole_splitting_mm_per_s": -1.15, "Vzz_1e21_V_per_m2": 13.9, "asymmetry": 0, "Vzz_axis": "along c (towards a neighbouring Sn)"}, "Sn3": {"isomer_shift_mm_per_s": 1.87, "quadrupole_splitting_mm_per_s": -0.68, "Vzz_1e21_V_per_m2": 8.18, "asymmetry": 0, "Vzz_axis": "along c (towards a neighbouring Sn)"}}, "mean_isomer_shift_mm_per_s": 1.9}, "structure": {"cell": {"a": 4.485, "c": 11.551}, "sites": [["Sr", "1a", 0, 0, 0], ["Sr", "1b", 0.5, 0.5, 0.4911], ["Zn", "1a", 0, 0, 0.3741], ["Zn", "2c", 0.5, 0, 0.2645], ["Zn", "2c", 0.5, 0, 0.7426], ["Sn", "1a", 0, 0, 0.6073], ["Sn", "1b", 0.5, 0.5, 0.1267], ["Sn", "1b", 0.5, 0.5, 0.876]], "relaxed_in": "r²SCAN", "starting_structure": "a guess, made by putting other elements into another crystal's structure, and relaxing or resizing it with learned potentials"}, "ground_state": {"method": "r²SCAN", "program": "dft", "energy_above_hull_meV_per_atom": 41, "magnetic_order": "none"}, "notes_on_the_results": {"notes": ["By Löwdin's projections, Sn1's valence shell holds 1.52 s and 3.73 p electrons, of which the p orbital along the axis of Vzz holds 1.30 electrons, and the two across it 1.22 each on average; Sn2's valence shell holds 1.51 s and 3.47 p electrons, of which the p orbital along the axis of Vzz holds 0.96 electrons, and the two across it 1.25 each on average; Sn3's valence shell holds 1.47 s and 3.50 p electrons, of which the p orbital along the axis of Vzz holds 1.03 electrons, and the two across it 1.23 each on average. These counts move charge from anions to cations, so they compare only between sites with like neighbours, and to about 0.03 electron. In our tests such counts followed large changes of a gradient, but not always those of about 10%. In a few test crystals an s electron was worth about +3.6 mm/s of shift, and a p electron −0.4.", "The remaining notes are on the crystal's structure and ground state.", "Another structure of this formula, one from Alexandria in space group Ibam, lies 21 meV per atom below the crystal."]}, "run_times": {"this_property": ["r²SCAN single point with electric field gradients (10 atoms, 1,620 k-points): 41 s on 16 vCPUs (AMD EPYC).", "r²SCAN single point with electric field gradients (10 atoms, 784 k-points): 48 s on 4 vCPUs (Intel Xeon).", "r²SCAN single point (10 atoms, 384 k-points): 33 s on 4 vCPUs (AMD EPYC).", "Together these used 16 vCPU-minutes."]}}